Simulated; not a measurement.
{"material": "amorphous Si₅₀K₂₈Zn₂₂ oxide", "family": "silicate glasses and oxynitrides", "design": {"base": "Si", "second": "K", "second_percent": 28, "third": "Zn", "third_percent": 22, "fourth": null, "fourth_percent": 0, "nitrogen": 0}, "nominal_atomic_percent": {"K": 11.86, "O": 57.63, "Si": 21.19, "Zn": 9.32}, "method": "One cell of this glass, which learned potentials quenched from the melt and DFT then relaxed. One cell's values scatter about the glass's. Springs kept the hot anions from pairing. So fast a quench leaves more disorder than a real glass has, and the composition may really crystallise or unmix. VASP then calculated the cells in r²SCAN+rVV10 at one k-point, without spin. A cell counts as relaxed if no force is over 0.15 eV/Å. A learned potential proposes how the ions follow a strain or a field, and directions in which it slides are pinned. That can leave one cell's modulus a fifth too high. The moduli are Voigt's averages, an upper bound. Neighbours are counted within 1.32 times the cation's usual distance to its three nearest anions, and their means are over the cations. The mean bond length averages each kind of bond's median. The formation energy is from the elements' crystals and molecules, whose runs had their own cutoff and k-meshes, with no correction. The electrons' responses are plain r²SCAN's. The spectrum is of independent electrons on a finer mesh, with the empty bands raised by HSE06's shift. Tauc's line is fitted where α is 30,000 to 200,000 per cm, and no gap is given where it ends well below the cells' lowest transitions. The index is at 633 nm, from ε∞ in a finite field, with that spectrum's dispersion.", "check_against_measurements": {"summary": "Against measurements on dense films and bulk glasses of oxides and oxynitrides, this method's mean error, and its root-mean-square error in a change, were: density 1% low and 5% (45 cases); Young's modulus 18% low and 21% (29 cases); index 1% high and 3% (34 cases); dielectric constant κ 3% low and 37% (76 cases); Tauc gap 13% low and 23% (31 cases, and 1 with no value). Over amorphous materials of all sorts, they were 1% high and 2% for 50 bond lengths, and 1% high and 13% for 53 coordination numbers. No formation energy or thermal conductivity was compared.", "properties": {"density": {"bar": "met", "least_change_taken_as_resolved": "12%"}, "Young's modulus": {"bar": "missed, with an error in a change of 21% (23% among films), against a bar of 11% and 64% for predicting no change", "least_change_taken_as_resolved": "26%"}, "refractive index": {"bar": "missed, with an error in a change of 4.1% among films, against a bar of 3.5% and 19% for predicting no change", "least_change_taken_as_resolved": "7%"}, "dielectric constant κ": {"bar": "missed, with an error in a change of 37% (45% among films), against a bar of 15% and 90% for predicting no change", "least_change_taken_as_resolved": "57%"}, "Tauc gap": {"bar": "missed, with an error in a change of 23%, against a bar of 9% and 39% for predicting no change", "least_change_taken_as_resolved": "26%"}, "mean bond length": {"bar": "missed, with an error in a change of 2.7% among films, against a bar of 2% and 22% for predicting no change", "least_change_taken_as_resolved": "4%"}, "mean coordination number": {"bar": "missed, with an error in a change of 13% (15% among films), against a bar of 10% and 69% for predicting no change", "least_change_taken_as_resolved": "17%"}}}, "atoms_in_the_cell": {"K": 12, "O": 59, "Si": 22, "Zn": 9}, "density_g_per_cm3": 2.777, "youngs_modulus_gpa": 53.182, "mean_coordination": 4.884, "mean_bond_length_angstrom": 2.186, "formation_energy_ev_per_atom": -2.608, "bulk_modulus_gpa": 35.933, "shear_modulus_gpa": 21.216, "failures": [], "structure_from_the_learned_potential": {"cubic_cell_side_angstrom": 11.752, "positions_angstrom": {"K": [[9.736, 3.262, 1.18], [10.083, 7.097, 9.936], [0.896, 9.751, 1.432], [9.106, 0.81, 4.979], [1.146, 3.793, 8.439], [4.264, 7.434, 2.318], [5.925, 8.18, 9.538], [11.682, 5.562, 3.444], [9.985, 0.22, 10.983], [4.39, 0.937, 5.534], [9.916, 8.601, 4.59], [6.32, 3.432, 1.487]], "O": [[0.509, 1.548, 10.091], [1.74, 0.517, 5.609], [1.36, 5.022, 1.349], [7.472, 1.545, 6.868], [7.553, 0.592, 9.385], [11.147, 2.765, 3.715], [7.873, 10.022, 5.26], [0.036, 5.036, 6.106], [6.704, 10.729, 7.47], [1.636, 10.909, 10.671], [3.273, 8.289, 4.735], [4.097, 3.782, 5.171], [8.87, 3.763, 5.31], [0.908, 6.976, 11.344], [3.662, 5.549, 8.164], [5.238, 0.968, 8.146], [3.631, 7.97, 7.285], [5.55, 1.806, 10.634], [2.772, 3.168, 0.179], [6.043, 0.016, 1.15], [0.255, 0.262, 3.347], [7.83, 10.275, 11.628], [8.387, 9.6, 2.509], [11.549, 2.079, 6.846], [1.976, 2.284, 3.008], [0.092, 1.798, 1.27], [10.555, 7.162, 7.257], [3.931, 4.637, 2.109], [4.864, 6.381, 5.504], [1.136, 0.042, 8.133], [4.234, 3.251, 8.894], [10.675, 5.908, 1.033], [3.094, 1.054, 9.665], [8.445, 4.929, 2.752], [2.991, 8.543, 0.314], [5.142, 10.411, 10.743], [3.303, 5.88, 11.631], [0.751, 7.528, 5.475], [0.112, 4.469, 10.859], [7.626, 8.261, 7.402], [5.793, 4.409, 7.032], [11.339, 11.319, 5.896], [5.58, 8.94, 5.842], [8.184, 5.216, 11.011], [8.054, 1.898, 11.703], [8.324, 5.14, 8.197], [1.225, 9.839, 4.342], [3.436, 11.517, 1.436], [5.978, 5.291, 9.481], [6.546, 4.611, 4.513], [8.542, 7.779, 0.478], [1.313, 6.582, 7.832], [2.917, 7.574, 9.68], [5.264, 11.024, 3.528], [1.449, 7.656, 2.918], [7.432, 3.146, 9.402], [4.638, 1.729, 2.633], [6.19, 9.087, 1.124], [8.55, 6.38, 5.027]], "Si": [[2.825, 6.929, 8.22], [0.255, 5.591, 0.248], [4.37, 7.887, 5.844], [0.136, 6.537, 6.652], [6.201, 10.492, 0.164], [7.579, 4.776, 9.618], [0.414, 1.871, 2.855], [8.174, 4.973, 4.356], [4.51, 1.727, 9.385], [4.839, 0.163, 2.252], [1.566, 0.42, 9.69], [0.751, 11.306, 4.706], [7.2, 1.844, 10.406], [7.031, 9.44, 6.503], [4.941, 4.617, 8.433], [1.677, 8.25, 4.338], [0.519, 0.672, 6.785], [5.272, 4.799, 5.488], [6.812, 0.524, 7.92], [2.519, 7.283, 11.233], [7.883, 9.074, 1.077], [2.893, 4.643, 0.896]], "Zn": [[3.325, 10.364, 11.407], [7.863, 3.458, 7.04], [10.891, 3.427, 5.544], [0.794, 2.777, 11.49], [6.933, 10.187, 3.602], [8.694, 6.699, 6.936], [8.755, 6.001, 1.077], [3.586, 3.285, 3.451], [2.885, 1.63, 1.341]]}}, "structure_relaxed_by_dft": {"cubic_cell_side_angstrom": 11.614, "positions_angstrom": {"K": [[9.602, 3.328, 1.166], [10.089, 7.054, 9.708], [0.692, 9.381, 1.281], [8.978, 0.8, 4.765], [1.182, 3.709, 8.256], [4.391, 7.269, 2.313], [5.852, 8.109, 9.508], [0.035, 5.396, 3.42], [9.928, 0.289, 10.915], [4.312, 0.733, 5.556], [9.877, 8.527, 4.593], [6.249, 3.287, 1.652]], "O": [[0.501, 1.527, 9.874], [1.676, 0.41, 5.454], [1.37, 4.879, 1.297], [7.504, 1.566, 6.795], [7.514, 0.646, 9.331], [10.914, 2.715, 3.627], [7.839, 9.91, 5.252], [0.044, 4.931, 6.077], [6.629, 10.661, 7.422], [1.581, 10.731, 10.55], [3.277, 8.292, 4.598], [3.9, 3.76, 5.193], [8.74, 3.81, 5.201], [0.951, 6.929, 11.245], [3.571, 5.52, 8.019], [5.24, 1.088, 8.053], [3.484, 7.95, 7.151], [5.457, 1.765, 10.595], [2.786, 3.057, 0.125], [5.968, 0.008, 1.244], [0.116, 0.212, 3.226], [7.816, 10.307, 11.499], [8.404, 9.605, 2.503], [11.374, 1.978, 6.712], [1.873, 2.209, 2.949], [0.015, 1.774, 1.167], [10.391, 7.14, 7.023], [3.909, 4.497, 2.115], [4.774, 6.332, 5.432], [1.105, 11.535, 7.986], [4.135, 3.272, 8.898], [10.589, 5.83, 1.067], [3.062, 0.974, 9.49], [8.25, 4.98, 2.666], [3.07, 8.43, 0.382], [5.109, 10.352, 10.633], [3.331, 5.772, 11.486], [0.842, 7.36, 5.361], [0.113, 4.461, 10.653], [7.542, 8.197, 7.438], [5.702, 4.354, 6.963], [11.142, 11.069, 5.768], [5.536, 8.863, 5.824], [8.1, 5.326, 10.882], [7.94, 1.893, 0.076], [8.249, 5.087, 8.099], [1.094, 9.624, 4.109], [3.359, 11.325, 1.468], [5.89, 5.336, 9.364], [6.368, 4.506, 4.418], [8.75, 7.866, 0.438], [1.211, 6.567, 7.818], [2.94, 7.532, 9.588], [5.151, 10.706, 3.545], [1.543, 7.403, 2.792], [7.296, 3.177, 9.406], [4.544, 1.608, 2.799], [6.262, 8.953, 1.067], [8.238, 6.411, 4.946]], "Si": [[2.747, 6.907, 8.129], [0.281, 5.529, 0.235], [4.305, 7.849, 5.756], [0.136, 6.46, 6.552], [6.179, 10.413, 0.184], [7.48, 4.8, 9.528], [0.313, 1.817, 2.756], [7.974, 4.982, 4.267], [4.451, 1.732, 9.318], [4.74, 0.07, 2.33], [1.532, 0.355, 9.53], [0.664, 11.088, 4.546], [7.107, 1.856, 10.378], [6.977, 9.359, 6.494], [4.847, 4.606, 8.356], [1.705, 8.089, 4.181], [0.466, 0.56, 6.651], [5.129, 4.736, 5.435], [6.8, 0.587, 7.858], [2.57, 7.197, 11.14], [7.956, 9.084, 1.047], [2.911, 4.523, 0.87]], "Zn": [[3.292, 10.245, 11.312], [7.791, 3.467, 6.942], [10.721, 3.365, 5.472], [0.78, 2.753, 11.282], [6.883, 9.998, 3.598], [8.521, 6.637, 6.838], [8.678, 6.066, 1.056], [3.459, 3.178, 3.481], [2.83, 1.556, 1.325]]}}, "run_times": ["melt and quench on the learned potential PET-MAD-S 1.6 (with VASP's single points, to correct its pressure), 6 runs (99 to 102 atoms): 6,572 to 10,178 s each on 4 vCPUs (AMD EPYC).", "r²SCAN+rVV10 relaxation in VASP, 6 runs (99 to 102 atoms): 1,493 to 5,429 s each on 16 vCPUs (AMD EPYC, Intel Xeon).", "r²SCAN response to a field in VASP, 4 runs (99 to 102 atoms): 1,431 to 3,577 s each on 16 vCPUs (AMD EPYC, Intel Xeon).", "r²SCAN response to a field in VASP (again, by damped steps, as the Born charges had missed their sum rule) (99 atoms): 2,224 s on 16 vCPUs (Intel Xeon).", "r²SCAN+rVV10 force constants in VASP, 4 runs (99 to 102 atoms): 1,281 to 2,430 s each on 16 vCPUs (AMD EPYC, Intel Xeon).", "r²SCAN+rVV10 elastic constants in VASP, 6 runs (99 to 102 atoms): 2,686 to 4,143 s each on 16 vCPUs (AMD EPYC).", "HSE06 levels in VASP, 4 runs (99 to 102 atoms): 268 to 402 s each on 16 vCPUs (AMD EPYC, Intel Xeon).", "r²SCAN optical spectrum in VASP, 4 runs (99 to 102 atoms): 869 to 1,607 s each on 16 vCPUs (AMD EPYC)."]}